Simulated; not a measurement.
{"formula": "Ca2IrPtGe4", "space_group": "Amm2", "property": "relaxed structure and formation energy", "method": {"name": "r²SCAN", "program": "dft", "known_error": "On alloys and other crystals with few anions or none in our tests, it missed measured formation enthalpies by 0.05 eV per atom and volumes by 1.5% on average. Its competing phases and elements may have used any of our builds. Put on one zero, their energies agreed within 0.13 meV per atom in nine of ten, but about one magnetic run in fifty ended in another state."}, "notes": ["A learned potential took the relaxation's first steps, and DFT finished it. No distortion of lower symmetry was looked for, except any that an order of spins or orbitals brings, so the crystal may be unstable against one.", "The values with spin–orbit coupling rest on a further run, with no atom moved. All the others leave it out.", "The hull is built from a list of measured and predicted phases of these elements, in the same method. Most of those were relaxed by a learned potential and then loosely by DFT, which in a few left the potential's cell as it was.", "In our tests the cohesive energies of 22 transition metals missed by 0.4 eV per atom on average, and a compound carries its elements' errors in proportion.", "The states at the Fermi level are averaged over about 0.1 eV.", "A label such as Ca1 counts that element's sites, in the structure's order.", "The formation energy is relative to fcc Ca, fcc Ir, fcc Pt and diamond Ge.", "Our list of phases has no other structure of this formula, so none was compared."], "values": {"formation_energy_eV_per_atom": -0.669, "energy_above_hull_meV_per_atom": 64, "cohesive_energy_eV_per_atom": 4.73, "band_gap_eV": 0.0, "states_at_fermi_level_per_eV_per_atom": 0.35, "unenhanced_sommerfeld_coefficient_mJ_per_K2_per_mol_of_atoms": 0.83, "density_g_per_cm3": 8.16, "volume_Å3_per_atom": 19.29, "magnetic_order": "none", "formation_energy_with_spin_orbit_eV_per_atom": -0.66, "band_gap_with_spin_orbit_eV": 0.0, "states_at_fermi_level_with_spin_orbit_per_eV_per_atom": 0.36, "dimensions_of_bonding": 3, "is_polar": true, "nearest_neighbours_Å": {"Ir–Ge": 2.55, "Pt–Ge": 2.58, "Ca–Ir": 2.97, "Ca–Pt": 2.97}, "neighbours": {"Ca1": "3 Ir (1 at 2.97 and 2 at 3.18 Å), 10 Ge (4 at 3.03, 2 at 3.34 and 4 at 3.42 Å), 2 Pt at 3.78 Å and 2 Ca at 3.79 Å", "Ca2": "3 Pt (1 at 2.97 and 2 at 3.17 Å), 10 Ge (4 at 3.06, 2 at 3.34 and 4 at 3.45 Å), 2 Ir at 3.78 Å and 2 Ca at 3.79 Å", "Ir": "6 Ge (4 at 2.55 and 2 at 2.56 Å) and 3 Ca (1 at 2.97 and 2 at 3.18 Å)", "Pt": "6 Ge (4 at 2.58 and 2 at 2.61 Å) and 3 Ca (1 at 2.97 and 2 at 3.17 Å)", "Ge1": "2 Ir at 2.55 Å, 1 Pt at 2.61 Å, 3 Ge (1 at 2.76 and 2 at 3.05 Å) and 5 Ca (2 at 3.06, 1 at 3.34 and 2 at 3.42 Å) [1 more Ge at 3.30 Å]", "Ge2": "1 Ir at 2.56 Å, 2 Pt at 2.58 Å, 4 Ge (1 at 2.87, 2 at 3.05 and 1 at 3.30 Å) and 5 Ca (2 at 3.03, 1 at 3.34 and 2 at 3.45 Å)"}, "lowest_mixture_of_other_formulas": [{"formula": "Ca2PtGe3", "space_group": "P6/mmm", "share_of_atoms": 0.417, "formation_energy_eV_per_atom": -0.817, "structure_is_from": "OQMD"}, {"formula": "CaPtGe2", "space_group": "Immm", "share_of_atoms": 0.222, "formation_energy_eV_per_atom": -0.787, "structure_is_from": "the Materials Project"}, {"formula": "CaIr2Ge2", "space_group": "I4/mmm", "share_of_atoms": 0.208, "formation_energy_eV_per_atom": -0.736, "structure_is_from": "the Materials Project"}, {"formula": "CaIr3Ge7", "space_group": "R-3c", "share_of_atoms": 0.153, "formation_energy_eV_per_atom": -0.423, "structure_is_by_analogy": true}], "energy_above_that_mixture_meV_per_atom": 64}, "structure": {"cell": {"a": 6.956, "b": 4.116, "c": 10.781}, "sites": [["Ca", "2a", 0, 0, 0], ["Ca", "2b", 0.5, 0, 0.1388], ["Ir", "2a", 0, 0, 0.2755], ["Pt", "2b", 0.5, 0, 0.8629], ["Ge", "4c", 0.1986, 0, 0.7183], ["Ge", "4c", 0.2936, 0, 0.4186]], "relaxed_in": "r²SCAN", "before_relaxation": {"source": "a calculated one from the Open Quantum Materials Database", "space_group": "Amm2", "cell": {"a": 7.014, "b": 4.166, "c": 10.772}, "sites": [["Ca", "2a", 0, 0, 0], ["Ca", "2b", 0.5, 0, 0.1399], ["Ir", "2a", 0, 0, 0.2765], ["Pt", "2b", 0.5, 0, 0.8629], ["Ge", "4c", 0.1985, 0, 0.7177], ["Ge", "4c", 0.2937, 0, 0.4209]]}}, "notes_on_the_results": {"notes": ["No lower state came from starting with parallel or opposed spins."]}, "run_times": {"relaxation_and_ground_state": ["The learned potential PET-MAD, first guess at the structure, which DFT may not use (8 atoms): 18 s on 4 vCPUs (AMD EPYC).", "r²SCAN single point, 7 runs (8 atoms): from 8 s (300 k-points, light settings) to 30 s (576 k-points) on 4 vCPUs (AMD EPYC), summing to 2.1 min.", "r²SCAN single point, 4 runs (16 atoms, spin-polarised, light settings): from 18 s (120 k-points) to 34 s (150 k-points) on 16 vCPUs (AMD EPYC), summing to 1.8 min.", "r²SCAN relaxation, 2 runs (8 atoms): 17 s (240 k-points, 8 steps) and 19 s (576 k-points, 4 steps) on 16 vCPUs (AMD EPYC).", "r²SCAN single point with band energies (8 atoms, 300 k-points, bands at 244 k-points): 17 s on 16 vCPUs (AMD EPYC).", "r²SCAN single point with density of states (8 atoms, 144 k-points, 1,152-point k-mesh for the density of states): 14 s on 16 vCPUs (AMD EPYC).", "r²SCAN+SOC single point with density of states (8 atoms, 144 k-points, 1,152-point k-mesh for the density of states): 49 s on 16 vCPUs (AMD EPYC).", "Together these used 68 vCPU-minutes."]}}